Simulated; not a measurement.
{"formula": "Ca9Y3Co4O24", "space_group": "P1", "property": "magnetic ground state among collinear orders", "method": {"name": "r²SCAN+U (U = 2.3 eV on Co)", "program": "dft", "known_error": "On oxides and halides with a U in our tests, it told rightly whether a magnet has a net moment or is an antiferromagnet in 158 of 184, missed measured ordered moments by 0.3 μB on average, and gave an order to 10 of 11 that really have none. Its competing phases and elements may have used any of our builds. Put on one zero, their energies agreed within 0.13 meV per atom in nine of ten, but about one magnetic run in fifty ended in another state."}, "notes": ["The moments are spins alone, and a site's is that within a sphere whose radius is about 0.4 of its atom's shortest bond.", "A label such as Co1 counts that element's sites, in the structure's order.", "In our tests on oxides, the gap in r²SCAN with a U missed measured ones by 0.5 eV on average, and was about as often too wide as too narrow."], "caution": "Some of these results are doubtful; see the notes after them.", "values": {"magnetic_order": "ferromagnetic", "kind_of_order_is_decided_in_this_method": false, "net_moment_μB_per_formula_unit": 9.0, "magnetisation_T": 0.21, "site_moments_μB": {"Co1": 1.61, "Co2": 1.51, "Co3": 1.53, "Co4": 1.62, "O1": -0.05, "O2": -0.04, "O3": 0.16, "O4": 0.16, "O6": -0.05, "O7": 0.29, "O8": 0.14, "O9": -0.04, "O11": 0.38, "O12": -0.03, "O13": 0.29, "O14": 0.11, "O15": 0.18, "O17": 0.21, "O18": -0.05, "O20": 0.21, "O21": 0.03, "O22": 0.04}, "list_of_orders": [{"order": "spins opposed in none of the Co2–Co4 pairs at 5.33 Å, all of the Co1–Co3 pairs at 5.34 Å, none of the Co1–Co4 pairs at 5.37 Å and none of the Co2–Co3 pairs at 5.39 Å", "energy_meV_per_magnetic_atom": -0.5}, {"order": "spins opposed in all of the Co2–Co4 pairs at 5.33 Å, all of the Co1–Co3 pairs at 5.34 Å, all of the Co1–Co4 pairs at 5.37 Å and all of the Co2–Co3 pairs at 5.39 Å", "energy_meV_per_magnetic_atom": -0.5}, {"order": "spins opposed in all of the Co2–Co4 pairs at 5.33 Å, all of the Co1–Co3 pairs at 5.34 Å, none of the Co1–Co4 pairs at 5.37 Å and none of the Co2–Co3 pairs at 5.39 Å", "energy_meV_per_magnetic_atom": -0.2}, {"order": "parallel spins", "energy_meV_per_magnetic_atom": 0}]}, "structure": {"cell": {"a": 6.322, "b": 6.316, "c": 12.481, "alpha": 88.05, "beta": 88.8, "gamma": 89.59}, "sites": [["Ca", "1a", 0, 0, 0], ["Ca", "1a", 0.0113, 0.0033, 0.4989], ["Ca", "1a", 0.3649, 0.3004, 0.6755], ["Ca", "1a", 0.3577, 0.2917, 0.1761], ["Ca", "1a", 0.5108, 0.1451, 0.4271], ["Ca", "1a", 0.7182, 0.6545, 0.3271], ["Ca", "1a", 0.7142, 0.6502, 0.8242], ["Ca", "1a", 0.8605, 0.5143, 0.5714], ["Ca", "1a", 0.8582, 0.5026, 0.0734], ["Y", "1a", 0.2084, 0.8, 0.2492], ["Y", "1a", 0.2172, 0.7992, 0.7519], ["Y", "1a", 0.4995, 0.1518, 0.926], ["Co", "1a", 0.1024, 0.3959, 0.8736], ["Co", "1a", 0.1072, 0.3984, 0.3724], ["Co", "1a", 0.6088, 0.9035, 0.1275], ["Co", "1a", 0.6178, 0.9071, 0.6277], ["O", "1a", 0.045, 0.6834, 0.4049], ["O", "1a", 0.0404, 0.6808, 0.9071], ["O", "1a", 0.0509, 0.4653, 0.2352], ["O", "1a", 0.0506, 0.4637, 0.7351], ["O", "1a", 0.1831, 0.1135, 0.3349], ["O", "1a", 0.177, 0.1095, 0.8409], ["O", "1a", 0.1971, 0.3469, 0.5039], ["O", "1a", 0.177, 0.3338, 0.0092], ["O", "1a", 0.3259, 0.9714, 0.0886], ["O", "1a", 0.3319, 0.9743, 0.595], ["O", "1a", 0.3944, 0.489, 0.3389], ["O", "1a", 0.3897, 0.4662, 0.8424], ["O", "1a", 0.5202, 0.6172, 0.1629], ["O", "1a", 0.5361, 0.6363, 0.6589], ["O", "1a", 0.5419, 0.963, 0.2623], ["O", "1a", 0.5427, 0.9658, 0.7764], ["O", "1a", 0.6623, 0.8252, 0.9935], ["O", "1a", 0.6818, 0.8365, 0.487], ["O", "1a", 0.6757, 0.1788, 0.0892], ["O", "1a", 0.6857, 0.1766, 0.5994], ["O", "1a", 0.8203, 0.3244, 0.9059], ["O", "1a", 0.8361, 0.3265, 0.4097], ["O", "1a", 0.9005, 0.8324, 0.664], ["O", "1a", 0.8932, 0.8295, 0.1642]], "relaxed_in": "r²SCAN+U (U = 2.3 eV on Co)", "starting_structure": "a calculated one from the Materials Project"}, "ground_state": {"method": "r²SCAN+U", "program": "dft", "energy_above_hull_meV_per_atom": 136}, "notes_on_the_results": {"notes": ["By their coarse meshes of k-points, the list's energies can be several meV off.", "The lowest orders that were compared lie within 1 meV per magnetic atom of each other, so in this method the crystal would order only below about 10 K, if at all, unless other pairs of spins couple more strongly.", "The magnetic order is undecided, since the lowest states are too close to rank with confidence. One of them has opposed spins and no net moment, and the values are for another.", "No state is clearly lower than this one, of those found from 42 collinear starts. The list's distances and energies, per Co, are from rougher runs with fewer k-points, on the structure relaxed from parallel spins. With the two compared states relaxed and with the full k-points, the lowest of them lies 0.5 meV per Co below this state, which is too little to count. The gap depends on the order: in r²SCAN+U and on the same k-points, another state, with opposed spins and no net moment, has a gap that is 0.07 eV wider. The list leaves out further states, from −0.1 up.", "The electrons with a U may settle in several states, and this is the lowest that a search found in this cell."]}}